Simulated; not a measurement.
{"property": "capture of carriers at a defect's level", "host": "polar orthorhombic HfO₂", "formula": "HfO2", "space_group": "Pca2_1", "defect": "Ti on a site of Hf", "symbol": "Ti_Hf", "level": "(-1/-2)", "series": ["Capture at the levels of Ti_Hf in polar orthorhombic HfO₂", "Capture at the (-1/-2) level of Ti_Hf in polar orthorhombic HfO₂, alone and with a neighbouring defect", "Capture at the (-1/-2) level of defects on a site of Hf in polar orthorhombic HfO₂", "Capture at the (-1/-2) level of Ti on a cation's site, in several hosts"], "method": "Every value is calculated by DFT, and not measured, in our plane-wave PAW DFT code. Each is under its method's name: the screened hybrid HSE06; DD-r²SCAN, which is r²SCAN with a share of 1/ε∞ = 0.212 of unscreened exact exchange; the middle-range hybrid HISS; or plain r²SCAN, whose gap is too narrow. The cell has 144 sites, on r²SCAN's lattice, with one mean-value k-point and smooth cutoffs centred on 510 eV (HSE06 and HISS) and 540 eV (DD-r²SCAN and r²SCAN). Each charge's start came from a search of many sites, shapes and spins in r²SCAN and HSE06, on an earlier build. HSE06 relaxed those starts. To find two states that a downhill path joins, one charge's structure is then given the other charge and relaxed. Each method relaxed both states at those spins, and followed each along the line through the minima, with closed shells kept unpolarised. Lower electronic states were searched for at both minima's structures, and not at the other points. The points take a looser SCF tolerance than the default, which moved a test's energy by under 0.2 meV. Where the carrier leaves its orbital on the defect, the difference of the two curves is extended as a straight line. Levels have Kumagai and Oba's correction (Phys. Rev. B 89, 195205), and count from that method's own band edges. The ions beyond the cell are added, as a second vibration that a point charge displaces, to the relaxation energies, Huang–Rhys factors, light, barriers and cross-sections. Cross-sections follow Alkauskas, Yan and Van de Walle (Phys. Rev. B 90, 075202), on each method's anharmonic curves. All take HSE06's electron–phonon coupling with the bands within 26 meV of the edge, uncorrected for the cell's charge, and a point charge's Sommerfeld factor at HSE06's harmonic mean mass. That analysis is by our own code. There is no spin–orbit coupling, dispersion term, vibrational entropy or narrowing of the gap by vibrations.", "lab_check": {"result": "This kind missed most of the marks that were set before it was compared with measurements. Only its levels passed. The figures are HSE06's, mostly for Si, Ge and GaN, and no gate oxide or silicon nitride was checked.", "levels": "Passed in HSE06 and DD-r²SCAN, and missed in the other two. 55 of 57 were found, and missed by 0.13 eV on average (10% of the gap), and by up to 0.67. DD-r²SCAN's missed by 0.13, HISS's by 0.18 and r²SCAN's by 0.28. Differences within a host missed by 0.14 eV, which is 90% of their mean size, though those over 0.2 eV had the right sign in 93% of pairs. The only three in oxides (Ga₂O₃ and ZnO) were all about 0.4 eV too shallow (34 to 71% of their depth). HSE06's gaps of GaN and AlN are 8% too narrow, and the other hybrids' 5 to 16% too wide. Oxides' gaps may be further off.", "relaxation_energies": "Missed. 20 were too large by 0.17 eV on average (53% of the measured mean), as an offset and not a factor, and the other hybrids' were larger still. In GaN about 0.07 eV of that comes from how the measured ones are defined. Changes within a host were good to 28%, and those over 0.1 eV had the right sign in 96% of pairs. Ten phonon energies were 37% too low, largely as they leave out the ions beyond the cell.", "light": "Missed. All 16 energies were too low, by 0.45 eV on average (17%; DD-r²SCAN's missed by 12% and HISS's by 11%) and by up to 1.3 in ZnO, though changes over 0.2 eV within a host all had the right sign. Ten widths in GaN were within 11% on average, but their order was unreliable.", "cross_sections": "Missed badly. 30 of 44 got a value. The 16 that release under three times their relaxation energy were off by a median factor of 10, and by up to 10⁵. The other 14 were off by a median factor of about 6,000, and by up to 10¹⁰ or more, nearly all too low, as were all 7 at attractive centres.", "barriers": "Missed. The cross-sections' own had a value for only 11, which missed by 0.02 eV on average, or as much as their size. Of the 16 classical barriers on the curves, 8 were under 0.1 eV, and the rest were 0.12 to 2.3 eV. So a high barrier or a small cross-section here doesn't show that the real capture is slow."}, "known_error": "A random sample, of 69 levels of 25 defects, was repeated in HSE06 in a cell about twice as large, at one k-point. In gaps over 2 eV the levels moved by 0.3% of the gap on average, the relaxation energies by 1.5% of their mean and the barriers by 5% of theirs. In narrower gaps those were 1.3%, 7% and 27%, the last mostly in a few cases. Cross-sections typically moved under twofold, but at worst by over 10⁵ (in Ge). By the later, fuller set of those repeats, about one in nine distances between the minima, and one in seven Huang–Rhys factors, moved by 10% or more. Searching 26 crossings in all coordinates changed their barriers by about 20% of their mean, and lowered 5 by over 0.1 eV. In a small cell, VASP's HSE06 repeated 172 sums of the two relaxation energies to 0.3% of their mean in the wider gaps, and to 0.5% in the narrower. In one more it ended in another electronic state, and was 55% higher. A barrier that rests on an extended curve is rough. Searching 61 defects again, with three times the random moves, found a lower state at 7 of their 183 stable charges (4%).", "definitions": "Q is the mass-weighted distance along the straight line from the higher charge's minimum (x = 0) to the lower's (x = 1). A charge's relaxation energy is its energy at the other's structure above its own minimum. Its phonon energy is from the cell's curvature along Q about that minimum, and its Huang–Rhys factor counts the phonons in its relaxation. A barrier on the curves is the least classical energy at which the two states meet, with the carrier at its band's edge. Tunnelling or a crossing off the line can make a real activation energy far lower, and a repulsive centre's field adds to it. Marcus's is (released − λ)²/4λ, for the mean relaxation energy λ, where the two are within twofold. A capture is inverted if it releases more than the final charge's relaxation energy. Light's energies are vertical ones, between the level and that band's edge. They're given where they lie in the gap and both charges keep the carrier on the defect, and don't show that it glows. A width is at half height, for a Gaussian. It takes one vibration along the line for all those in the cell, and so is narrower than they would give wherever soft and stiff ones both take part. A cross-section is for direct capture by many phonons alone, into one final structure, and is the coefficient over √(3kT/m), with the density-of-states mass. It leaves out capture through excited or hydrogen-like states, other vibrations, Auger capture and light, so a real one can be far larger. The carrier is taken to be in its band, though many oxides trap holes by themselves. A host's atom between the sites, with an empty site beside it, has sometimes just swung aside by about 1 Å, with its bonds whole. A small v is a vacancy.", "band_gap_eV": {"HSE06": 6.09, "DD-r²SCAN": 6.88, "HISS": 6.97, "r²SCAN": 4.94}, "level_above_valence_band_eV": {"HSE06": 5.21, "DD-r²SCAN": 5.51, "HISS": 5.76, "r²SCAN": 4.36}, "distance_between_the_minima_u½Å": {"HSE06": 1.43, "DD-r²SCAN": 1.47, "HISS": 1.48, "r²SCAN": 1.33}, "longest_move_of_an_atom_Å": {"HSE06": 0.12, "DD-r²SCAN": 0.12, "HISS": 0.12, "r²SCAN": 0.11}, "part_of_each_relaxation_energy_from_ions_beyond_the_cell_eV": 0.29, "states": [{"charge": -1, "net_spin_μB": 1, "structure_in_HSE06": "One Ti lies on a 7-fold site of Hf, with 7 O at 2.03 to 2.39 Å.", "relaxation_energy_eV": {"HSE06": 0.96, "DD-r²SCAN": 1.01, "HISS": 1.08, "r²SCAN": 0.8}, "phonon_energy_meV": {"HSE06": 53, "DD-r²SCAN": 54, "HISS": 56, "r²SCAN": 50}, "Huang_Rhys_factor": {"HSE06": 16.0, "DD-r²SCAN": 17.0, "HISS": 18.0, "r²SCAN": 14.0}}, {"charge": -2, "net_spin_μB": 2, "structure_in_HSE06": "One Ti lies on a 7-fold site of Hf, with 7 O at 2.15 to 2.40 Å.", "relaxation_energy_eV": {"HSE06": 0.89, "DD-r²SCAN": 0.96, "HISS": 1.04, "r²SCAN": 0.68}, "phonon_energy_meV": {"HSE06": 50, "DD-r²SCAN": 51, "HISS": 53, "r²SCAN": 45}, "Huang_Rhys_factor": {"HSE06": 16.0, "DD-r²SCAN": 17.0, "HISS": 18.0, "r²SCAN": 12.0}}], "electron_capture": {"reaction": "Ti_Hf(-1) + e⁻ → Ti_Hf(-2)", "centre": "repulsive", "energy_released_eV": {"HSE06": 0.88, "DD-r²SCAN": 1.36, "HISS": 1.21, "r²SCAN": 0.57}, "barrier_on_the_curves_eV": {"HSE06": 0.0, "DD-r²SCAN": 0.05, "HISS": 0.01, "r²SCAN": 0.01}, "Marcus's_barrier_eV": {"HSE06": 0.0, "DD-r²SCAN": 0.04, "HISS": 0.01, "r²SCAN": 0.01}, "emitted_light_eV": {"DD-r²SCAN": 0.4, "HISS": 0.17}, "absorbed_light_that_frees_the_carrier_eV": {"HSE06": 1.84, "DD-r²SCAN": 2.37, "HISS": 2.29, "r²SCAN": 1.37}, "direct_multiphonon_cross_section_at_300_K_cm²": {"HSE06": 4.5e-17, "DD-r²SCAN": 1.8e-17, "HISS": 3.9e-17, "r²SCAN": 3.8e-17}, "its_range_among_the_hybrids_in_decades": 0.4, "in_HSE06": {"coupling_eV_per_u½Å": 0.026, "coupling_taken_at": "Ti_Hf(-2)", "Sommerfeld_factor_at_300_K": 0.011, "coefficient_at_300_K_cm³_per_s": 3.8e-10, "cross_section_cm²": {"150 K": 1.3e-17, "450 K": 7.1e-17}, "its_activation_energy_near_300_K_eV": 0.04}}, "hole_capture": {"reaction": "Ti_Hf(-2) + h⁺ → Ti_Hf(-1)", "centre": "attractive", "energy_released_eV": {"HSE06": 5.21, "DD-r²SCAN": 5.51, "HISS": 5.76, "r²SCAN": 4.36}, "barrier_rests_on_an_extended_curve_in": "HSE06", "barrier_on_the_curves_eV": {"HSE06": "over 2.5", "DD-r²SCAN": "over 2.5", "HISS": "over 2.5", "r²SCAN": "over 2.5"}, "Marcus's_barrier_eV": {"HSE06": "over 2.5", "DD-r²SCAN": "over 2.5", "HISS": "over 2.5", "r²SCAN": "over 2.5"}, "emitted_light_eV": {"HSE06": 4.25, "DD-r²SCAN": 4.5, "HISS": 4.68, "r²SCAN": 3.56}, "its_width_at_0_K_eV": {"HSE06": 0.57, "DD-r²SCAN": 0.58, "HISS": 0.6, "r²SCAN": 0.53}, "absorbed_light_that_frees_the_carrier_eV": {"DD-r²SCAN": 6.47, "HISS": 6.8}, "doubts_on_the_cross_section": "In HSE06 the capture releases over three times its relaxation energy, where one vibration gives far too little, and other routes usually take over. An attractive centre often captures much faster through its hydrogen-like states.", "direct_multiphonon_cross_section_at_300_K_cm²": {"HSE06": "under 1e-24", "DD-r²SCAN": "under 1e-24", "HISS": "under 1e-24", "r²SCAN": "under 1e-24"}, "in_HSE06": {"coupling_eV_per_u½Å": 0.0063, "coupling_taken_at": "Ti_Hf(-1)", "Sommerfeld_factor_at_300_K": 21.0}}, "agreement_between_methods": {"the_level_lies": {"in the gap's upper half": "HSE06, DD-r²SCAN, HISS and r²SCAN"}, "the_lower_barrier_on_the_curves_is": {"the electron's": "HSE06, DD-r²SCAN, HISS and r²SCAN"}, "the_electron's_capture_is": {"not inverted": "HSE06 and r²SCAN", "inverted": "DD-r²SCAN and HISS"}, "the_hole's_capture_is": {"inverted": "HSE06, DD-r²SCAN, HISS and r²SCAN"}, "range_of_λ_among_the_hybrids_as_percent_of_its_mean": 14}, "atoms_in_HSE06": {"orbital_that_takes_the_carrier": "By Löwdin's projections at x = 0.5 and one k-point, which can make like atoms differ, it has 82% on Ti1 (mostly d), and 1% on the half of the atoms that is furthest from the defect.", "bonds_and_near_distances_that_change_most_Å_from_-1_to_-2": ["Ti1–O2 2.097 → 2.214", "O1–Ti1 2.030 → 2.146", "O3–Ti1 2.102 → 2.195", "O6–Ti1 2.179 → 2.262", "O5–Ti1 2.177 → 2.255", "Hf1–O1 2.109 → 2.033"], "columns": "atom | place at x = 0, in Å from the defect's middle | move to x = 1, in Å | moments at x = 0 and 1, in μB | Bader charges likewise", "nearest_atoms": ["Ti1 | 0.00 0.00 0.00 | -0.01 -0.04 0.00 | 0.88 1.61 | 2.11 1.66", "O1 | -0.94 1.63 -0.76 | -0.03 0.09 -0.04 | 0.01 0.03 | -1.37 -1.38", "O2 | 1.70 0.97 -0.76 | 0.03 0.07 -0.09 | 0.01 0.03 | -1.37 -1.38", "O3 | 0.50 0.98 1.79 | 0.02 0.00 0.08 | 0.01 0.01 | -1.36 -1.38", "O4 | -1.45 -0.98 1.19 | -0.07 -0.04 0.05 | 0.01 0.03 | -1.39 -1.40", "O5 | 1.18 -1.37 1.21 | 0.01 -0.08 0.06 | 0.00 0.03 | -1.38 -1.40", "O6 | 1.03 -1.40 -1.32 | 0.07 -0.08 -0.03 | 0.01 0.03 | -1.39 -1.41", "O7 | -1.66 -1.05 -1.36 | -0.02 -0.03 -0.01 | 0.01 0.02 | -1.38 -1.39", "Hf1 | -0.40 2.62 -2.54 | 0.00 -0.01 0.01 | 0.00 0.01 | 2.78 2.77"]}, "curves_in_HSE06": {"columns": "x | Q in u½Å | the cell's energy in eV above its own minimum, of Ti_Hf(-1) | of Ti_Hf(-2). Brackets mark a point that the curve leaves out, as one charge's electrons are changing their state there or before it, and a dash one that wasn't obtained.", "points": ["-1.86 | -2.66 | 2.601 | –", "-1.38 | -1.97 | 1.407 | –", "-0.91 | -1.31 | 0.608 | –", "-0.45 | -0.65 | 0.145 | (1.186)", "0.00 | 0.00 | 0.000 | 0.598", "0.25 | 0.36 | 0.043 | 0.340", "0.50 | 0.72 | 0.170 | 0.152", "0.75 | 1.08 | 0.379 | 0.038", "1.00 | 1.43 | 0.667 | 0.000", "1.48 | 2.12 | 1.432 | 0.140", "1.99 | 2.86 | 2.544 | 0.598", "2.52 | 3.62 | 3.991 | 1.396", "3.09 | 4.43 | (5.801) | 2.595"]}, "host_crystal": {"primitive_cell_Å": ["0.0000 5.0301 0.0000", "0.0000 0.0000 5.0588", "5.2461 0.0000 0.0000"], "supercell_matrix": [[-2, 1, -1], [1, -2, -1], [-1, -2, 1]], "nearest_image_Å": 12.4, "means_over_directions_in_r²SCAN": {"optical_permittivity": 4.71, "static_permittivity": 21.6, "mean_longitudinal_optical_phonon_meV": 81}, "masses_of_one_band_and_valley_in_HSE06": {"electron": {"density_of_states": 1.9, "harmonic_mean": 1.8}, "hole": {"density_of_states": 3.5, "harmonic_mean": 1.9}}}, "run_times": ["HSE06 relaxation and search for lower electronic states in our DFT code, 3 runs (144 atoms): 34 to 42 s each on one H200.", "HSE06 in our DFT code: both charges' relaxations, the points of both curves, and the searches for lower electronic states (144 atoms): 370 s on one H200.", "HSE06 relaxation of the perfect supercell, and band edges in the primitive cell, in our DFT code (144 atoms): 20 s on one H200.", "HSE06 electron–phonon couplings with the band edges in our DFT code (144 atoms): 277 s on one H100.", "DD-r²SCAN in our DFT code: both charges' relaxations, the points of both curves, and the searches for lower electronic states (144 atoms): 416 s on one H100.", "DD-r²SCAN relaxation of the perfect supercell, and band edges in the primitive cell, in our DFT code (144 atoms): 23 s on one H200.", "HISS in our DFT code: both charges' relaxations, the points of both curves, and the searches for lower electronic states (144 atoms): 428 s on one H100.", "HISS relaxation of the perfect supercell, and band edges in the primitive cell, in our DFT code (144 atoms): 46 s on one H200.", "r²SCAN in our DFT code: both charges' relaxations, the points of both curves, and the searches for lower electronic states (144 atoms): 2,296 s on 32 vCPUs (Intel Xeon).", "r²SCAN relaxation of the perfect supercell, and band edges in the primitive cell, in our DFT code (144 atoms): 34 s on 32 vCPUs (AMD EPYC)."]}